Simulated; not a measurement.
{"property": "core-level binding energies and their shifts (XPS)", "surface": "hydroxylated monoclinic HfO₂(-111), with 2.3 terminal OH and 2.3 bridging OH per nm²", "species": "What this step leaves on the surface.", "step": "First ligand exchange, on hydroxylated monoclinic HfO₂(-111), with 2.3 terminal OH and 2.3 bridging OH per nm²: MoO₂Cl₂ binds at O–H and loses Cl as HCl", "equation": "O–H* + MoO₂Cl₂ → O–MoO₂Cl* + HCl", "notation": "A star marks what is bound to the surface.", "molecules": ["MoO₂Cl₂, dichlorodioxomolybdenum", "HCl, hydrogen chloride"], "structure_from": "r²SCAN+rVV10 in our DFT code relaxed it, after a search with a learned potential. In that functional the step's energy is -1.88 eV, where a negative one is downhill. That doesn't show that the step occurs, and the product may have lower forms.", "series": ["Core levels after a step on several surfaces: MoO₂Cl₂ binds at X–H and loses Cl as HCl, changing the surface", "Core levels after a step on hydroxylated monoclinic HfO₂(-111), with 2.3 terminal OH and 2.3 bridging OH per nm²: a precursor of Mo binds at O–H and loses Cl as HCl, changing the rest of the precursor", "Core levels after a step on hydroxylated monoclinic HfO₂(-111), with 2.3 terminal OH and 2.3 bridging OH per nm²: MoO₂Cl₂ loses one Cl after another, the first as it arrives from the gas, changing the number of ligands already lost"], "slab": "The slab was cut from the bulk crystal, with 3 trilayers, of which the lowest is held. Water was split on it, at places that were sought with the learned potential PET-MAD and ranked in r²SCAN+rVV10. Its back has the same ending, which is held too. Here its cell has 80 O, 36 Hf, 11 H, Mo and Cl in all, on 1.31 nm², which makes 0.76 of the added species per nm². A terminal OH can lean over to bridge two Hf at almost no change of energy, so an adsorbate can move it. On the like face of ZrO₂ every OH is bridging.", "definition": "A binding energy is the energy that takes one electron out of that atom's core shell, with the other electrons relaxed and the nuclei held, as in the main line of an X-ray photoelectron spectrum (XPS). It counts from the clean face's vacuum level, with the substrate's own lines held where they are on the clean face, as spectra are aligned in practice. A measured spectrum counts from the sample's Fermi level, and so lies several eV lower, so it's the distances between the lines here, the substrate's included, that compare with one. A shift is this line less the other, so that a positive one is a higher binding energy. Its initial-state part is the change in the depth of the shell's Kohn–Sham level without a hole, and its final-state part is the rest, which is negative where the hole is better screened. Satellites, multiplets and vibrations are left out.", "method": "Plane-wave PAW DFT in VASP 6.6.1, in r²SCAN, HSE06 and PBEsol, all on that one structure, with a cutoff of 450 eV, real-space projectors, Gaussian smearing of 0.05 eV, the Γ point, and the Coulomb kernel cut off across the vacuum. The PAW files are O, Hf_sv_GW, H, Mo_sv and Cl_GW. Each energy is the difference of two self-consistent total energies, with and without the hole (ΔSCF). The hole is spherical and has no spin, and the rest of the core is frozen. The runs have no spin. The electron leaves the slab. Our own classical correction turns the thin slab, with a hole in every cell, into a thick solid with one hole. It treats the hole as a charge in a layered dielectric (after Komsa and Pasquarello, Phys. Rev. Lett. 110, 095505, 2013), whose permittivity is the slab's own answer to a field in r²SCAN. With a hole the bands' fillings are held, with few or no empty bands, so VASP's warnings of too few bands and of their order are expected. The energy is minimised until a step gains under 3 meV, or for at most 16 steps (twice, if those still gain over 30), in PBEsol from the ground state's orbitals, and then in each other functional from the last one's. That aims at the state which grows out of the ground state, though where the hole pulls an empty level down, electrons can drift into it. Charges are Bader's, from critic2, and count the hole's own. They're only a rough guide to a shift, since a hole makes its atom's basin swell, and the border between two atoms of one element moves easily. So a species' gain of Bader electrons overstates what the hole draws from the slab, most of all where its atom is bonded to the surface. A bond here is a distance within about 0.4 Å of the sum of two covalent radii.", "scale": "", "known_errors": "Our lab check was on OH, water and small molecules on oxides, half of them on TiO₂. r²SCAN missed 14 measured shifts between two lines of one element in one sample by 0.30 eV on average, or 11% of their mean size (HSE06 by 0.31 eV and PBEsol by 0.29 eV), and by 1.1 at most, and had the right sign in 14 of the 14 of 0.2 eV or more. It missed 4 distances between lines of unlike elements by 0.34 eV on average, or 0.16% (HSE06 by 0.26 eV and PBEsol by 0.53 eV), and by 0.5 at most. That met our own marks. It had no case like this one, with such a species on this sort of substrate, so these values' errors may be larger. A transition metal's own line in a compound is less sure: r²SCAN missed 6 measured shifts of Ti, Cr, Fe and Co between gases by 0.45 eV on average, or 18% (HSE06 by 0.30 eV). The scale of Mo and Hf is set in a metallic crystal, and carries over to other materials less well. On such scales r²SCAN's binding energies of gases were off from measurements by -0.1 to +0.1 eV for Sn, -1.2 to -0.3 eV for Ti, -1.1 to -0.3 eV for Cr, +0.3 to +0.4 eV for Fe and +0.2 to +0.9 eV for Co (at most 0.3%), and no other element was tested. A distance between such a line and another element's has that error too, and shifts between like compounds should be surer. On the molecules by which we chose the PAW files, r²SCAN's shifts differed on average from those of all-electron PySCF, whose whole core relaxes, by 0.17 eV for Mo (3%; 4 molecules; 0.04 eV in the final-state part alone), 0.03 eV for O (2%; 8 molecules; 0.05 eV in the final-state part alone), 0.09 eV for Cl (3%; 7 molecules; 0.03 eV in the final-state part alone) and 0.04 eV for Hf (2%; 3 molecules; 0.25 eV in the final-state part alone). In tests on a few insulators and semiconductors, a line moved by 0.03 eV on average and 0.16 at most with the holes twice as far apart, at the same coverage (21 holes, in PBEsol); by 0.03 eV on average and 0.10 at most with a thicker slab (9 holes, in PBEsol); by 0.01 eV on average and 0.08 at most with a finer k-mesh (15 holes, in PBEsol); by 0.03 eV on average and 0.13 at most with a cutoff of 600 eV and exact projectors (9 holes, in r²SCAN). Between our thin slabs of one compound, the distance of the substrate's own lines from each other varies by up to about 0.4 eV (0.7 in SrTiO₃). No shift of a surface species from a free molecule was checked against measurements, and such a one also has the error of the face's vacuum level. The lines are for this coverage, and include the field of the species in the other cells. In three PBEsol tests outside metals, a quarter of the coverage moved a line by 0.14 to 0.37 eV, or 14 to 27% of the species' change to the vacuum level. A line also depends on its structure: bonds 0.02 Å shorter moved one molecule's Hf 4f by 0.22 eV.", "substrate": {"about": "Its own lines are of a hole on one atom near the clean slab's middle, which is only 5 Å under its outermost atoms, moved by their initial-state shifts to the mean of that element's atoms there.", "binding_energy_eV": {"Hf 4f7/2": {"r²SCAN": 21.33, "HSE06": 21.31, "PBEsol": 20.97}, "O 1s": {"r²SCAN": 535.2, "HSE06": 535.2, "PBEsol": 535.35}}, "standard_deviation_of_those_atoms'_levels_in_r²SCAN_eV": {"Hf": 0.05, "O": 0.21}, "electronic_permittivity_in_the_slab's_middle_in_r²SCAN": 4.5, "change_of_the_vacuum_level_from_the_clean_face's_in_r²SCAN_eV": 0.3}, "lines": [{"line": "Mo 3d5/2", "atom": "Mo1", "which_is": "Mo in ClMoO2, bonded to 2 O and Cl, and to 2 O of the surface", "atoms_like_it_with_itself": 1, "bond_lengths_ang": {"O": [1.75, 1.77], "Cl": [2.27], "surface O": [1.78, 2.16]}, "height_over_the_clean_face's_outermost_heavy_atom_ang": 0.7, "doubt": "Its energy was slow to settle, probably as electrons drifted into a level that the hole pulls down. So every functional's value may include some or all of that transfer, and a measured line may be split, or lie higher. The functionals differ by over 1 eV, which is far more than usual.", "binding_energy_eV": {"r²SCAN": 237.81, "HSE06": 238.67, "PBEsol": 237.27}, "shifts": [{"from": "free MoO2Cl2's Mo bonded to 2 O and 2 Cl", "eV": {"r²SCAN": -1.8, "HSE06": -1.6, "PBEsol": -1.87}, "initial-state_part_in_r²SCAN_eV": 0.01, "final-state_part_in_r²SCAN_eV": -1.81}], "in_r²SCAN": {"bader_charge_without_and_with_the_hole_e": [2.63, 2.3], "species'_gain_of_bader_electrons_with_the_hole": 0.61, "correction_for_the_hole's_images_already_included_eV": 2.56}}, {"line": "O 1s", "atom": "O2", "which_is": "O in ClMoO2, bonded to Mo, and to Hf of the surface", "atoms_like_it_with_itself": 2, "bond_lengths_ang": {"Mo": [1.77], "surface Hf": [2.17]}, "height_over_the_clean_face's_outermost_heavy_atom_ang": 0.5, "binding_energy_eV": {"r²SCAN": 535.97, "HSE06": 536.03, "PBEsol": 536.04}, "shifts": [{"from": "the substrate's own line", "eV": {"r²SCAN": 0.77, "HSE06": 0.83, "PBEsol": 0.69}, "initial-state_part_in_r²SCAN_eV": 1.01, "final-state_part_in_r²SCAN_eV": -0.24}, {"from": "free MoO2Cl2's O bonded to Mo", "eV": {"r²SCAN": -2.42, "HSE06": -2.41, "PBEsol": -2.43}, "initial-state_part_in_r²SCAN_eV": -0.98, "final-state_part_in_r²SCAN_eV": -1.44}], "in_r²SCAN": {"bader_charge_without_and_with_the_hole_e": [-0.99, -0.65], "species'_gain_of_bader_electrons_with_the_hole": 0.37, "correction_for_the_hole's_images_already_included_eV": 2.59}}, {"line": "Cl 2p3/2", "atom": "Cl3", "which_is": "Cl in ClMoO2, bonded to Mo", "atoms_like_it_with_itself": 1, "bond_lengths_ang": {"Mo": [2.27]}, "height_over_the_clean_face's_outermost_heavy_atom_ang": 2.9, "binding_energy_eV": {"r²SCAN": 204.4, "HSE06": 204.49, "PBEsol": 204.39}, "shifts": [{"from": "free MoO2Cl2's Cl bonded to Mo", "eV": {"r²SCAN": -2.14, "HSE06": -2.1, "PBEsol": -2.18}, "initial-state_part_in_r²SCAN_eV": -0.87, "final-state_part_in_r²SCAN_eV": -1.27}], "in_r²SCAN": {"bader_charge_without_and_with_the_hole_e": [-0.49, 0.13], "species'_gain_of_bader_electrons_with_the_hole": 0.32, "correction_for_the_hole's_images_already_included_eV": 2.84}}, {"line": "Hf 4f7/2", "atom": "Hf4", "which_is": "surface Hf bonded to 6 O, and to O of the species", "atoms_like_it_with_itself": 2, "bond_lengths_ang": {"O": [2.02, 2.09, 2.16, 2.18, 2.19, 2.23], "species O": [2.17]}, "height_over_the_clean_face's_outermost_heavy_atom_ang": -1.6, "binding_energy_eV": {"r²SCAN": 21.49, "HSE06": 21.48, "PBEsol": 21.12}, "shifts": [{"from": "the substrate's own line", "eV": {"r²SCAN": 0.16, "HSE06": 0.17, "PBEsol": 0.15}, "initial-state_part_in_r²SCAN_eV": 0.06, "final-state_part_in_r²SCAN_eV": 0.1}], "in_r²SCAN": {"bader_charge_without_and_with_the_hole_e": [2.68, 2.83], "correction_for_the_hole's_images_already_included_eV": 2.37}}, {"line": "O 1s", "atom": "O5", "which_is": "surface O bonded to 3 Hf, and to Mo of the species", "atoms_like_it_with_itself": 1, "bond_lengths_ang": {"Hf": [2.17, 2.21, 2.23], "species Mo": [2.16]}, "height_over_the_clean_face's_outermost_heavy_atom_ang": -1.5, "binding_energy_eV": {"r²SCAN": 535.19, "HSE06": 535.24, "PBEsol": 535.33}, "shifts": [{"from": "the substrate's own line", "eV": {"r²SCAN": -0.02, "HSE06": 0.04, "PBEsol": -0.02}, "initial-state_part_in_r²SCAN_eV": -0.01, "final-state_part_in_r²SCAN_eV": -0.01}], "in_r²SCAN": {"bader_charge_without_and_with_the_hole_e": [-1.31, -0.82], "correction_for_the_hole's_images_already_included_eV": 2.43}}, {"line": "O 1s", "atom": "O6", "which_is": "surface O bonded to Hf, and to Mo of the species", "atoms_like_it_with_itself": 1, "bond_lengths_ang": {"Hf": [2.2], "species Mo": [1.78]}, "hydrogen_bonds": ["accepted from O, 2.10 Å from the H"], "height_over_the_clean_face's_outermost_heavy_atom_ang": 0.1, "binding_energy_eV": {"r²SCAN": 536.3, "HSE06": 536.37, "PBEsol": 536.36}, "shifts": [{"from": "the substrate's own line", "eV": {"r²SCAN": 1.1, "HSE06": 1.17, "PBEsol": 1.01}, "initial-state_part_in_r²SCAN_eV": 1.32, "final-state_part_in_r²SCAN_eV": -0.22}], "in_r²SCAN": {"bader_charge_without_and_with_the_hole_e": [-1.03, -0.67], "correction_for_the_hole's_images_already_included_eV": 2.58}}], "agreement_of_the_functionals": {"shifts_whose_sign_they_agree_on": 6, "shifts_whose_sign_they_disagree_on": 0, "other_shifts_within_0.1_eV_of_zero_in_one_or_more": 1, "their_mean_span": "0.11 eV, or 9% of the shifts' mean size"}, "clean_face's_top_atoms'_binding_energies_in_r²SCAN_eV": ["O bonded to H and Hf, 0.0 Å deep: 535.96", "Hf bonded to 7 O, 1.9 Å deep: 21.28", "Hf bonded to 7 O, 2.2 Å deep: 21.59", "O bonded to H and 2 Hf, 0.6 Å deep: 536.22", "O bonded to 3 Hf, 1.3 Å deep: 534.75", "O bonded to 3 Hf, 1.2 Å deep: 535.15", "Hf bonded to 6 O, 1.9 Å deep: 21.52", "O bonded to 4 Hf, 2.8 Å deep: 535.51", "O bonded to 3 Hf, 2.0 Å deep: 534.75", "O bonded to 3 Hf, 1.7 Å deep: 535.11", "O bonded to 3 Hf, 3.2 Å deep: 535.19"], "structure": {"about": "In Å, with z along the outward normal. The atoms with lines are numbered, and the rest of the species and the slab's nearest atoms follow.", "cell_ang": [[11.87, 0.0, 0.0], [-4.945, 11.033, 0.0], [0.0, 0.0, 24.0]], "atoms": ["Mo1 0.00 0.00 0.00", "O2 0.73 1.61 -0.21", "Cl3 -0.31 -0.06 2.25", "Hf4 1.36 2.06 -2.23", "O5 0.36 0.07 -2.13", "O6 -1.67 -0.05 -0.61", "O 0.86 -1.50 -0.28", "O 2.61 3.60 -2.63", "O 2.33 1.05 -3.79", "H -2.72 -1.86 -0.81", "O 3.14 1.21 -1.34", "Hf -1.68 0.47 -2.75", "O -0.43 2.08 -3.47", "O 0.28 3.93 -1.85", "Hf 0.86 -2.05 -2.49", "O -1.23 -1.55 -3.28", "H 3.63 1.92 -0.86", "O -3.63 -0.10 -2.55", "O -0.41 -3.61 -1.83", "O 2.87 -1.42 -2.44", "O -3.24 -2.52 -1.29", "O -2.74 2.28 -2.42", "O 0.89 -2.21 -4.53", "Hf 4.07 0.18 -2.91", "Hf 1.51 5.43 -2.61", "Hf -1.50 3.89 -2.90", "O 1.96 -3.82 -2.64", "O 0.36 0.18 -5.70"]}, "run_times": ["the ground state of a slab in VASP, in PBEsol and then r²SCAN and then HSE06, with its answer to a field (129 atoms): 5,010 s on 16 vCPUs (AMD EPYC).", "a core hole of a slab in VASP, in PBEsol and then r²SCAN and then HSE06, 6 runs (129 atoms): 1,717 to 3,231 s each on 16 vCPUs (AMD EPYC, Intel Xeon)."]}